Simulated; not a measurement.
{"title": "HCl turning OH into H₂O, on amorphous Al₂O₃ with 7.2 OH per nm²", "sort": "an anion's removal by an acid", "process": "chemical etching, by neutral molecules or atoms in a vacuum, with no ions, light or solvent", "equation": "*Al + *OH + HCl(g) → *Al–Cl + H₂O(g)", "notation": "A star marks an atom that is bound to the rest of the solid, a dot a dangling bond, and (g) one molecule or atom in the gas.", "surface": "amorphous Al₂O₃ with 7.2 OH per nm².", "molecules": ["HCl, hydrogen chloride"], "series": [{"series": "A molecule parts over two of the surface's atoms (the proton's relay: none; the surface: amorphous Al₂O₃ with 7.2 OH per nm²; the atoms to which its halves are drawn: Al and OH)", "what_changes": "the etchant", "here": "HCl"}, {"series": "A molecule parts over two of the surface's atoms (the etchant: HCl; the surface: amorphous Al₂O₃ with 7.2 OH per nm²; the atoms to which its halves are drawn: Al and OH)", "what_changes": "the proton's relay", "here": "none"}, {"series": "A molecule parts over two of the surface's atoms (the etchant: HCl; the proton's relay: none; the atoms to which its halves are drawn: a cation and OH)", "what_changes": "the surface and its site", "here": "amorphous Al₂O₃ with 7.2 OH per nm²; Al and OH"}], "method": {"slab": "The slab was cut from a glass that the learned potential PET-MAD-S 1.6 quenched from the melt, and that r²SCAN+rVV10 relaxed to zero stress. Its lower part is held, and carries three split water molecules. That potential placed the water, and annealed the slab, and r²SCAN+rVV10 then chose among several forms. For this record DFT relaxed all but the 52 held atoms of the slab's 111 (Al₃₆H₁₄O₆₁), in a periodic cell of 10.36 by 10.70 Å at 90° (1.11 nm²) that is 25 Å high.", "dft": "Plane-wave PAW DFT, with a cutoff of 540 eV (around which the plane waves fade out), the Γ point alone, Gaussian smearing of 0.01 eV and a dipole correction. Each gas is one molecule in a box, at the same cutoff. Structures were converged on r²SCAN+rVV10's own forces, to 0.03 eV/Å unless a doubt says otherwise, by our optimiser, in which a learned potential only chooses the next point. Each energy is then a single point with a search for lower electronic states, magnetic ones included. The values in HSE06-D3(BJ), rev-vdW-DF2, RPBE and ωB97M-V are such single points on r²SCAN+rVV10's structures, and not those methods' own minima or saddles. RPBE has no dispersion term, so can put a state that dispersion binds, as it does a large adsorbed molecule, far too high.", "search": "Paths were searched with the potential PET-MAD (PET-MAD-S 1.6, learned from r²SCAN without spin), with D3(BJ) added. From 16 choices of reacting atoms it relaxed 179 poses with the bonds half made, tried to climb from 30 of them to saddles, and drove the bonds from 16 other starts, and found 22 paths, repeats included. The choices were of these sorts: over two bonded atoms; over two atoms that aren't bonded. 7 of the lowest paths were then tried in DFT. The record gives one that runs downhill from the gas if there is one, and otherwise the lowest, preferring those without side reactions. Each saddle has a negative curvature in DFT, and was followed down on both sides. A lower path, or another reaction altogether, may exist. Any barrier between the gas and the path's start wasn't searched for in DFT. Beside those counts, a second search from 40 new starts, with another learned potential, offered DFT two further paths. The path that is given came from it. The lowest product was also sought by a second search, from new starts.", "zero_point_terms": "They are harmonic, from the vibrations of 12 atoms at and around the reacting bonds, with all the others held.", "warnings": "The optimiser's points go through the program's interface for dynamics, which can warn of a trajectory's energy whenever the search jumps to an unrelated structure. A real change of electronic state at a given structure shows against its single point, and is then listed as a doubt."}, "known_errors": ["This sort of step hasn't been checked against measurements. Where 17 saddles from the same search were set against experiments, mostly for small molecules on silicon and metals, r²SCAN+rVV10's energy from the gas was off by 0.38 eV on average (70% of their mean size), and too low in 16.", "In a random 44 steps with a whole barrier, a harder search from another seed moved that by a mean 0.04 eV (3%), and lowered no highest saddle by over 0.05 eV, but in two it found only a barrier 0.3 or 0.5 eV (5 or 48%) higher. Of eight with a partial or stray path, it lowered one by 1.05 eV (75% of those barriers' mean). Of 11 with no barrier, it gave a saddle in one. ", "Energies are electronic ones, extrapolated to no smearing, with no zero-point, thermal or entropy terms and no spin–orbit coupling. They hold for this slab and coverage, and the slab's size wasn't varied for this case."], "doubts": ["This is one patch of 1.1 nm² of one glass, whose sites differ from each other and from other patches'.", "Some of these results are doubtful; see the notes after them."], "reacting_bonds": {"mechanism_searched": "The molecule's Cl goes to Al. Its H goes to OH, which leaves as H₂O.", "site_and_mechanism": "over two bonded atoms", "bonds_to_form": ["Al75–Cl112", "O106–H113"], "bonds_to_break": ["Cl112–H113"], "bonds_free_to_break_or_stay": ["O106–Al75"]}, "outcome": "One saddle was found on the path. The step's largest rise is from the path's end to the products apart.", "values": [{"quantity": "barrier, for a later part of the step", "definition": "The energy of the saddle less that of the path's start.", "eV": {"r²SCAN+rVV10": 0.3, "HSE06-D3(BJ)": 0.27, "rev-vdW-DF2": 0.32, "RPBE": 0.35, "ωB97M-V": 0.18}, "agreement": "The slab's 4 methods with dispersion span 0.14 eV, or 47% of r²SCAN+rVV10's value.", "zero_point_term_to_add_eV": {"r²SCAN+rVV10": 0.09}}, {"quantity": "saddle's energy from the gas, for a later part of the step", "definition": "The energy of the saddle less that of the reactants apart. It's negative where the saddle lies below the gas's level.", "eV": {"r²SCAN+rVV10": -0.53, "HSE06-D3(BJ)": -0.54, "rev-vdW-DF2": -0.42, "RPBE": -0.06, "ωB97M-V": -0.46}, "agreement": "The slab's 4 methods with dispersion agree on the sign, and span 0.12 eV, or 23% of r²SCAN+rVV10's value. RPBE, without dispersion, has the same sign as r²SCAN+rVV10.", "zero_point_term_to_add_eV": {"r²SCAN+rVV10": 0.15}}, {"quantity": "reverse barrier, for a part of the step", "definition": "The energy of the saddle less that of the path's end.", "eV": {"r²SCAN+rVV10": 0.3, "HSE06-D3(BJ)": 0.27, "rev-vdW-DF2": 0.27, "RPBE": 0.21, "ωB97M-V": 0.35}, "agreement": "The slab's 4 methods with dispersion span 0.08 eV, or 27% of r²SCAN+rVV10's value.", "zero_point_term_to_add_eV": {"r²SCAN+rVV10": -0.08}}, {"quantity": "largest rise", "definition": "Each method's own largest rise from one state to a later one, between the reactants and the products, among the states that it calculated. In r²SCAN+rVV10 it's from the path's end to the products apart.", "eV": {"r²SCAN+rVV10": 0.39, "HSE06-D3(BJ)": 0.28, "rev-vdW-DF2": 0.33, "RPBE": 0.35, "ωB97M-V": 0.36}, "agreement": "The slab's 4 methods with dispersion span 0.11 eV, or 28% of r²SCAN+rVV10's value.", "zero_point_term_to_add_eV": {"r²SCAN+rVV10": -0.18}}, {"quantity": "adsorption energy", "definition": "The energy of the adsorbed complex less that of the reactants apart. It's negative where the gas binds, before it reacts. Only places near the reacting sites were searched.", "eV": {"r²SCAN+rVV10": -0.54, "HSE06-D3(BJ)": -0.55, "rev-vdW-DF2": -0.44, "RPBE": -0.1, "ωB97M-V": -0.44}, "agreement": "The slab's 4 methods with dispersion agree on the sign, and span 0.11 eV, or 20% of r²SCAN+rVV10's value. RPBE, without dispersion, has the same sign as r²SCAN+rVV10.", "zero_point_term_to_add_eV": {"r²SCAN+rVV10": 0.07}}, {"quantity": "reaction energy", "definition": "The energy of the products apart less that of the reactants apart. It's negative where the step releases energy. The surface after was relaxed from this path's end, and may not be in its lowest form.", "eV": {"r²SCAN+rVV10": -0.45, "HSE06-D3(BJ)": -0.54, "rev-vdW-DF2": -0.41, "RPBE": -0.41, "ωB97M-V": -0.45}, "agreement": "The slab's 4 methods with dispersion agree on the sign, and span 0.13 eV, or 29% of r²SCAN+rVV10's value. RPBE, without dispersion, has the same sign as r²SCAN+rVV10.", "zero_point_term_to_add_eV": {"r²SCAN+rVV10": 0.05}}, {"quantity": "reaction energy before anything leaves", "definition": "The energy of the path's end less that of the reactants apart.", "eV": {"r²SCAN+rVV10": -0.84, "HSE06-D3(BJ)": -0.81, "rev-vdW-DF2": -0.69, "RPBE": -0.27, "ωB97M-V": -0.81}, "agreement": "The slab's 4 methods with dispersion agree on the sign, and span 0.15 eV, or 18% of r²SCAN+rVV10's value. RPBE, without dispersion, has the same sign as r²SCAN+rVV10.", "zero_point_term_to_add_eV": {"r²SCAN+rVV10": 0.23}}, {"quantity": "desorption energy of what leaves", "definition": "The energy of the products apart less that of the path's end. It includes the surface's relaxation afterwards, and no barrier to it was searched for.", "eV": {"r²SCAN+rVV10": 0.39, "HSE06-D3(BJ)": 0.28, "rev-vdW-DF2": 0.28, "RPBE": -0.14, "ωB97M-V": 0.36}, "agreement": "The slab's 4 methods with dispersion agree on the sign, and span 0.11 eV, or 28% of r²SCAN+rVV10's value. RPBE, without dispersion, has the opposite sign to r²SCAN+rVV10.", "zero_point_term_to_add_eV": {"r²SCAN+rVV10": -0.18}}], "notes": ["A separate search over sites and conformers found no product of this equation alone that lies more than 0.05 eV below this path's.", "No rate is given, since the barrier or the vibrations that were calculated don't support one."], "states": {"about": "All of these are r²SCAN+rVV10's, unless a key names another method. An atom's number is its place in the cell, and a bonded neighbour is any atom within about 1.3 times the sum of the covalent radii, which at a saddle can be a mere contact. Energies count from the surface before the step, with any arriving gas far away. An imaginary wavenumber is from DFT's curvature along a direction that the optimiser's model gave, so its size is a lower limit. Stiff vibrations are the harmonic ones above 1300 cm⁻¹, of the atoms around the reacting bonds alone. A slab's gap and edges are those of the whole thin slab at its k-points, surface states and underside included, so they aren't the material's own. Where a molecule has no bound empty level, its LUMO is a state of its box. The dipole is the whole cell's, and is positive where its positive end is on top.", "in_order": [{"state": "the surface before the step", "is": "a minimum", "lengths_Å": {"O106–Al75": 1.71}, "stiff_vibrations_per_cm": [1419, 2184, 3899, 3923], "bonded_neighbours_Å": {"Al75": "O106 1.71, O90 1.78, O77 1.86, O100 1.90, O79 2.17", "O106": "H107 0.96, Al75 1.71"}, "bader_charges_e": {"Al75": 2.59, "O106": -1.44}, "gap_eV": {"r²SCAN+rVV10": 4.59, "HSE06-D3(BJ)": 5.68}, "band_edges_from_the_vacuum_eV": {"r²SCAN+rVV10": {"highest_filled": -6.72, "lowest_empty": -2.14}, "HSE06-D3(BJ)": {"highest_filled": -7.6, "lowest_empty": -1.92}}, "dipole_e_Å": -0.24}, {"state": "the arriving gas", "is": "a molecule of HCl", "lengths_Å": {"Cl112–H113": 1.28}, "stiff_vibrations_per_cm": [2974], "bonded_neighbours_Å": {"Cl112": "H113 1.28", "H113": "Cl112 1.28"}, "bader_charges_e": {"Cl112": -0.29, "H113": 0.29}, "homo_lumo_gap_eV": {"r²SCAN+rVV10": 7.77, "HSE06-D3(BJ)": 8.29}}, {"state": "the adsorbed complex", "is": "a minimum off the path, the lowest that was found with the gas whole, which may lie at another site", "energy_eV": -0.54, "lengths_Å": {"Cl112–H113": 1.37, "H113–O103": 1.53, "H113–Al84": 2.53}, "stiff_vibrations_per_cm": [1380, 1824, 2625, 3867, 3926], "bonded_neighbours_Å": {"Al84": "O77 1.73, O103 1.77, O87 1.78, O100 1.80", "O103": "H104 0.96, Al84 1.77", "Cl112": "H113 1.37", "H113": "Cl112 1.37"}, "bader_charges_e": {"Al84": 2.58, "O103": -1.38, "Cl112": -0.52, "H113": 0.44, "sum over the atoms from the gas": -0.08}, "gap_eV": {"r²SCAN+rVV10": 4.34, "HSE06-D3(BJ)": 5.46}, "dipole_e_Å": -0.54, "other_bonds_since_the_reactants": "O69–H108 formed, and O79–H108 parted"}, {"state": "the path's start", "is": "a minimum", "energy_eV": -0.83, "lengths_Å": {"Al75–Cl112": 3.75, "O106–H113": 1.11, "Cl112–H113": 1.67, "O106–Al75": 1.82}, "stiff_vibrations_per_cm": [1352, 1474, 1504, 1627, 3496, 3837], "bonded_neighbours_Å": {"Al75": "O90 1.77, O106 1.82, O77 1.83, O100 1.87, O79 2.08", "O106": "H107 0.96, H113 1.11, Al75 1.82", "Cl112": "H113 1.67", "H113": "O106 1.11, Cl112 1.67"}, "bader_charges_e": {"Al75": 2.59, "O106": -1.34, "Cl112": -0.71, "H113": 0.59, "sum over the atoms from the gas": -0.12}, "gap_eV": {"r²SCAN+rVV10": 4.16, "HSE06-D3(BJ)": 5.0}, "dipole_e_Å": -0.86}, {"state": "the saddle", "is": "a saddle", "energy_eV": -0.53, "lengths_Å": {"Al75–Cl112": 2.8, "O106–H113": 1.04, "Cl112–H113": 1.87, "O106–Al75": 1.87}, "angles_deg": {"H113–Cl112–Al75": 52, "O106–Al75–Cl112": 69, "Cl112–H113–O106": 143, "Al75–O106–H113": 95}, "imaginary_wavenumber_per_cm": 126, "stiff_vibrations_per_cm": [1416, 1507, 2408, 2554, 3740, 3748], "bonded_neighbours_Å": {"Al75": "O90 1.74, O100 1.82, O77 1.85, O106 1.87, Cl112 2.80", "O106": "H107 0.97, H113 1.04, Al75 1.87", "Cl112": "Al75 2.80", "H113": "O106 1.04"}, "bader_charges_e": {"Al75": 2.59, "O106": -1.33, "Cl112": -0.78, "H113": 0.62}, "gap_eV": {"r²SCAN+rVV10": 4.17, "HSE06-D3(BJ)": 5.02}, "dipole_e_Å": -0.58}, {"state": "the path's end", "is": "a minimum", "energy_eV": -0.84, "lengths_Å": {"Al75–Cl112": 2.24, "O106–H113": 0.97, "Cl112–H113": 2.36, "O106–Al75": 2.0}, "stiff_vibrations_per_cm": [1335, 1660, 2991, 3253, 3739, 3860], "bonded_neighbours_Å": {"Al75": "O90 1.77, O77 1.90, O100 1.91, O106 2.00, Cl112 2.24", "O106": "H113 0.97, H107 0.99, Al75 2.00", "Cl112": "Al75 2.24", "H113": "O106 0.97"}, "bader_charges_e": {"Al75": 2.58, "O106": -1.32, "Cl112": -0.84, "H113": 0.63}, "gap_eV": {"r²SCAN+rVV10": 4.66, "HSE06-D3(BJ)": 5.73}, "dipole_e_Å": -0.36, "other_bonds_since_the_reactants": "Al75–O79 parted"}, {"state": "the surface after the step", "is": "a minimum", "lengths_Å": {"Al75–Cl112": 2.14}, "stiff_vibrations_per_cm": [1450, 1830, 3889], "bonded_neighbours_Å": {"Al75": "O90 1.77, O77 1.85, O100 1.89, O79 2.11, Cl112 2.14", "Cl112": "Al75 2.14"}, "bader_charges_e": {"Al75": 2.57, "Cl112": -0.85}, "gap_eV": {"r²SCAN+rVV10": 4.62, "HSE06-D3(BJ)": 5.69}, "band_edges_from_the_vacuum_eV": {"r²SCAN+rVV10": {"highest_filled": -7.05, "lowest_empty": -2.43}, "HSE06-D3(BJ)": {"highest_filled": -7.9, "lowest_empty": -2.21}}, "dipole_e_Å": -0.43}, {"state": "the leaving gas", "is": "a molecule of H₂O", "lengths_Å": {"O106–H113": 0.96}, "stiff_vibrations_per_cm": [1642, 3810, 3913], "bonded_neighbours_Å": {"O106": "H113 0.96, H107 0.96", "H113": "O106 0.96"}, "bader_charges_e": {"O106": -1.13, "H113": 0.57}, "homo_lumo_gap_eV": {"r²SCAN+rVV10": 7.22, "HSE06-D3(BJ)": 7.97}}]}, "structures": {"about": "Positions in Å of the reacting groups and the atoms that hold them, with the vacuum along +z. The minima and saddles are r²SCAN+rVV10's. The slab is periodic in its plane, so two bonded atoms may be printed a cell apart.", "the path's start": "Al75 9.10 2.47 15.72; O77 9.38 0.88 14.86; O79 10.64 2.90 14.38; O90 8.66 4.14 15.35; O100 7.64 1.52 16.41; O106 10.13 2.48 17.22; H107 10.47 3.31 17.57; Cl112 8.85 0.91 19.12; H113 9.71 1.87 18.05", "the saddle": "Al75 8.97 2.52 15.92; O77 9.40 1.00 14.96; O79 10.74 2.95 14.22; O90 8.68 4.12 15.28; O100 7.62 1.43 16.47; O106 10.39 2.64 17.13; H107 11.15 3.17 16.87; Cl112 8.12 3.65 18.34; H113 9.84 3.13 17.86", "the path's end": "Al75 9.13 2.59 16.16; O77 9.54 1.08 15.09; O79 10.78 2.98 13.88; O90 8.73 4.11 15.34; O100 7.53 1.55 16.27; O106 11.07 2.83 16.57; H107 11.81 3.22 16.04; Cl112 8.95 2.91 18.37; H113 11.12 3.13 17.49"}, "notes_on_the_results": {"doubts": ["At the path's start Cl112–H113 parted already. No saddle was located for that, and one may lie higher.", "By the adsorbed complex, O79–H108 parted too. The equation doesn't show that, and the energies include it."]}, "run_times": ["search for the step's paths with the learned potential PET-MAD and D3(BJ) (113 atoms): 6,717 s on 16 vCPUs (AMD EPYC).", "starts for a second search with the learned potential PET-MAD and D3(BJ) (113 atoms): 756 s on 8 vCPUs (AMD EPYC).", "searches for saddles and their ends with a learned potential, and not DFT (113 atoms): 80 s on one shared H100.", "single points on a second search's paths with the learned potential PET-MAD and D3(BJ) (113 atoms): 258 s on 4 vCPUs (AMD EPYC).", "r²SCAN+rVV10 relaxation, with the learned potential PET-MAD choosing the steps, 11 runs (110 to 113 atoms): 30 to 78 s each on 16 vCPUs (AMD EPYC, Intel Xeon).", "r²SCAN+rVV10 single point, with a search for lower electronic states, 14 runs (110 to 113 atoms): 32 to 80 s each on 16 vCPUs (AMD EPYC, Intel Xeon, Intel Xeon 6975P-C).", "r²SCAN+rVV10 relaxation of a molecule in the DFT code, with the learned potential PET-MAD choosing the steps, 2 runs (2 to 3 atoms): 11 to 14 s each on 8 vCPUs (AMD EPYC).", "r²SCAN+rVV10 single point of a molecule in the DFT code, with a search for lower electronic states, 2 runs (2 to 3 atoms): 13 to 15 s each on 8 vCPUs (AMD EPYC).", "r²SCAN+rVV10 search for saddles and their ends in the DFT code, with the learned potential PET-MAD choosing the steps (113 atoms): 1,059 s on 16 vCPUs (Intel Xeon).", "search for the lowest product with the learned potential PET-MAD and D3(BJ) (113 atoms): 476 s on 16 vCPUs (AMD EPYC).", "first guesses at the step's saddles with the learned potential PET-MAD and D3(BJ) (113 atoms): 440 s on 16 vCPUs (AMD EPYC).", "relaxations with a learned potential, and not DFT (110 atoms): 14 s on one shared H100.", "checks of the proposed structures with the learned potential PET-MAD and D3(BJ) (113 atoms): 49 s on 8 vCPUs (AMD EPYC).", "relaxations with the learned potential PET-MAD and D3(BJ) (110 atoms): 216 s on 8 vCPUs (AMD EPYC).", "rev-vdW-DF2 single point of a molecule in the DFT code, with a search for lower electronic states, 2 runs (2 to 3 atoms): 12 to 18 s each on 8 vCPUs (AMD EPYC).", "RPBE single point of a molecule in the DFT code, with a search for lower electronic states, 2 runs (2 to 3 atoms): 6 to 12 s each on 8 vCPUs (AMD EPYC).", "HSE06-D3(BJ) single point of a molecule in the DFT code, with a search for lower electronic states, 2 runs (2 to 3 atoms): 14 to 15 s each on 8 vCPUs (AMD EPYC).", "ωB97M-V single point of a molecule in the DFT code, with a search for lower electronic states, 2 runs (2 to 3 atoms): 33 to 62 s each on 8 vCPUs (AMD EPYC).", "rev-vdW-DF2 single point, with a search for lower electronic states, 2 runs (111 to 113 atoms): 45 to 47 s each on 16 vCPUs (AMD EPYC, Intel Xeon).", "RPBE single point, with a search for lower electronic states, 2 runs (111 to 113 atoms): 15 to 24 s each on 16 vCPUs (AMD EPYC, Intel Xeon).", "HSE06-D3(BJ) single point, with a search for lower electronic states, 2 runs (111 to 113 atoms): 11 to 13 s each on one H200.", "ωB97M-V single point, with a search for lower electronic states, 2 runs (111 to 113 atoms): 19 to 21 s each on one H200.", "rev-vdW-DF2 single points on 4 structures in the DFT code, with a search for lower electronic states (113 atoms): 217 s on 16 vCPUs (Intel Xeon).", "RPBE single points on 4 structures in the DFT code, with a search for lower electronic states (113 atoms): 174 s on 16 vCPUs (Intel Xeon).", "HSE06-D3(BJ) single points on 4 structures in the DFT code, with a search for lower electronic states (113 atoms): 50 s on one H200.", "ωB97M-V single points on 4 structures in the DFT code, with a search for lower electronic states (113 atoms): 71 s on one H200.", "r²SCAN+rVV10 force constants by finite differences in the DFT code, 6 runs (110 to 113 atoms): 451 to 864 s each on 16 vCPUs (AMD EPYC 9755, Intel Xeon 6975P-C).", "r²SCAN+rVV10 force constants by finite differences in the DFT code, 2 runs (2 to 3 atoms): 27 to 43 s each on 8 vCPUs (AMD EPYC)."]}